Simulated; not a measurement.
{"formula": "HfTi2Bi", "space_group": "P4/mmm", "property": "magnetocrystalline anisotropy and orbital moments", "method": {"name": "r²SCAN with spin–orbit coupling, in the projected form, by second variation, summed by tetrahedra", "program": "dft", "known_error": "On 20 ferromagnetic metals in our tests, given their measured structures and orders, it had the measured easy direction for 16 and the anisotropy constant within a factor of two for 10, but another order can reverse its sign. r²SCAN has no unique form for spins that can tilt. On 60 random magnets with small cells, in the DFT code but with smearing, older PAW data and coarser k-meshes, the spin–orbit part in its multicollinear form, which we trust less, differed from the projected form's by a median of 21%, and had the other sign for 6. In the projected form, second variation came within 10% of self-consistent runs for 56 of the 58 of those that had both."}, "notes": ["With so heavy an element, second variation can be a third off a self-consistent result.", "The anisotropy is for 0 K, and includes the dipolar energy. We haven't tested the orbital moments against measurements.", "The remaining notes are on the crystal's structure and ground state.", "r²SCAN can give a metal moments that are too large, or that the real one lacks, and can choose the wrong order."], "structure": {"cell": {"a": 3.573, "c": 6.342}, "sites": [["Hf", "1a", 0, 0, 0], ["Ti", "2h", 0.5, 0.5, 0.2549], ["Bi", "1b", 0, 0, 0.5]], "relaxed_in": "r²SCAN", "starting_structure": "a calculated one from the Alexandria database"}, "values": {"anisotropy_constant_MJ_per_m3": -2.83, "anisotropy_energy_meV_per_magnetic_atom": -0.72, "easy_plane_at_right_angles_to": "c", "direction_is_clear_of_the_k_point_error": true, "orbital_moments_μB": {"spins along c": {"Ti": -0.027}, "spins along a": {"Ti": -0.039}}}, "ground_state": {"method": "r²SCAN", "program": "dft", "energy_above_hull_meV_per_atom": 49, "magnetic_order": "antiferromagnetic"}, "notes_on_the_results": {"notes": ["In the calculated order, spins are opposed in all of the Ti–Ti pairs at 3.11 Å and in all at 3.23 Å. The real crystal's pattern can be another.", "Spin–orbit coupling is added to the collinear state by second variation. In r²SCAN the spin moments within atomic spheres are Ti ±0.93 μB.", "The spins lie in the plane at right angles to c. Along c they cost 0.72 meV per magnetic atom more, so K = −2.83 MJ/m³, to within about 0.16 from the k-points and how they are summed.", "In meV per magnetic atom, the energy along a less that along c is made of −0.66 from spin–orbit coupling in second variation with smearing, −0.06 from removing the smearing and +0.00 from the dipolar fields between the atoms (without a sample's shape). Half the change in each element's spin–orbit energy is Hf −0.42, Ti −0.02, Bi −0.63. That splits what two elements cause together equally between them, and would add up to the first part if second order were exact. Here the shares add up to −1.07, which is far from it, so they are at best a rough guide to which element causes the anisotropy.", "Orbital moments are means over a site's atoms, projected on orthogonalised (Löwdin) atomic orbitals, in second variation, and positive where parallel to the atom's spin.", "The dipolar part is summed over the spin density of the run without spin–orbit coupling. It leaves out each atom's field on itself, taking an atom to be all the points that lie nearest to it.", "In its projected form, r²SCAN sees the spin density only along the direction that is being tested, so a tilt of the spins away from that direction has no exchange field.", "By the DFT code's own check, second variation's spin–orbit part may be off even in sign, through terms of higher order in the coupling or too coarse a k-mesh.", "The finest k-mesh has 2,048 points. The directions' energies are summed on it by tetrahedra, which have no smearing but converge more slowly with the k-mesh. The density, the spin and orbital moments and the elements' shares have a Gaussian smearing of 0.1 eV. The PAW data and the cutoff, of 396 eV, are the defaults of the DFT code."]}, "run_times": {"this_property": ["r²SCAN single point (8 atoms, 256 k-points, spin-polarised): 16 s on 4 vCPUs (Intel Xeon).", "NumPy and SciPy, dipolar sum over the spin density: 2 s on 4 vCPUs (Intel Xeon).", "r²SCAN single point with force-theorem magnetic anisotropy, continued from the converged state (8 atoms, 256 k-points, 2,048-point k-mesh for the non-self-consistent bands, spin-polarised): 2.7 min on 4 vCPUs (Intel Xeon).", "Together these used 12 vCPU-minutes."]}}